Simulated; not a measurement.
{"formula": "CsSmCdSe3", "space_group": "Cmcm", "property": "a lanthanide's 4f levels, the gap with them, and whether a valence holds", "method": {"name": "r²SCAN+U on the 4f shell, starting from the crystal as relaxed in r²SCAN+rVV10", "program": "our DFT code", "settings": {"U": 5, "valence": 3}, "run_in": "r²SCAN+U, with Sm³⁺ and U = 5 eV", "in_general": "The crystal is recalculated, unmoved, with U on the 4f electrons, their spins usually parallel, without spin–orbit coupling or multiplets. Gaps are mostly too narrow: at U = 5 eV, EuO gets 0.3 eV in its measured cell, against 0.9 measured (Steeneken, arXiv:1203.6771), and less if relaxed without U. Trivalent ions' 4f levels lie 1.5 to 2.5 eV too low against anions' states, which widens Ce³⁺'s gaps. Our DFT code or VASP gives the states and their weights on the 4f shell, and our own scripts steer the shell to its valence and read the levels from those weights.", "caveats": ["Against an anion's states this method often puts a trivalent ion's 4f levels 1.5 to 2.5 eV too low, as measured gaps show.", "The U of 5 eV was chosen here among published values, partly by the measured gaps of the lanthanides' sesquioxides, which may have included this crystal.", "Our PAW files hold the 4f electrons of Sm in the core, as those of a trivalent ion, so its 4f moments and levels are left out unless a method treats that shell by name."]}, "structure": {"cell": {"a": 4.306, "b": 15.795, "c": 11.225}, "sites": [["Cs", "4c", 0, 0.2572, 0.25], ["Sm", "4a", 0, 0, 0], ["Cd", "4c", 0, 0.5419, 0.25], ["Se", "4c", 0, 0.9399, 0.25], ["Se", "8f", 0, 0.3771, 0.5483]], "relaxed_in": "r²SCAN+rVV10", "starting_structure": "a measured one from the Crystallography Open Database"}, "values": {"band_gap_with_the_4f_electrons_by_r²SCAN+U_in_eV": 1.12, "position_of_the_highest_filled_4f_level_by_r²SCAN+U_in_eV": -4.8, "position_of_the_lowest_empty_4f_level_by_r²SCAN+U_in_eV": 1.2, "whether_the_4f_shell_keeps_its_valence_in_r²SCAN+U": true}, "notes_on_the_results": {"notes": ["4f levels: our DFT code calculated the crystal again in r²SCAN+U, with U − J = 5 eV on Sm's 4f electrons, which are in the valence, without spin–orbit coupling and without moving an atom. It started Sm as Sm³⁺, 4f⁵, with all 4f spins parallel. Its U acts on the neutral atom's orbitals, made orthogonal to their neighbours'.", "The shell keeps that count. Its empty orbitals take 0.17 electrons more, by mixing with the neighbours' states.", "The highest filled 4f level is centred 4.8 eV below the top of the filled states that are less than half 4f, and the lowest empty one 1.2 eV above that top. Against an anion's states this method often puts a trivalent ion's 4f levels 1.5 to 2.5 eV too low, as measured gaps show.", "Band gap with the 4f electrons: 1.12 eV, from states that are 3% 4f to states that are 96% 4f. Between the states that are less than half 4f, it is about 2.6 eV.", "The spin moment on Sm, by Hirshfeld's partition, is 5.13 μB, and the net spin moment 5.00 μB per formula unit. By Hund's rules the free ion has an orbital moment too, which is left out here, and which opposes the spin, for J = 5/2 and gJ = 0.71 μB.", "Which orbitals start filled was chosen by a search in PBEsol+U, which doesn't prove that no filling is lower.", "That search and a first r²SCAN+U run were in our DFT code. The final run began from the first one's filling, and was free to descend from it to a nearby lower state. It did so, to a filling with less symmetry.", "Our comparisons with measurement were made on an earlier build, with other PAW data, and haven't been repeated on this one."]}, "run_times": {"this_calculation": ["Our DFT code, r²SCAN+U ground state and band edges, after a search of 4f occupations in PBEsol+U (12 atoms, 20 k-points, spin-polarised): 84 s on 16 vCPUs (AMD EPYC).", "Our DFT code, r²SCAN+U ground state and band edges, from the first run's 4f occupations (12 atoms, 20 k-points, spin-polarised): 2.3 min on 16 vCPUs (Intel Xeon).", "Together these used 59 vCPU-minutes."]}}